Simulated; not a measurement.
{"formula": "Ti2BC", "space_group": "Cmcm", "property": "relaxed structure and formation energy", "method": {"name": "r²SCAN", "program": "dft", "known_error": "On alloys and other crystals with few anions or none in our tests, it missed measured formation enthalpies by 0.05 eV per atom and volumes by 1.5% on average. Its competing phases and elements may have used any of our builds. Put on one zero, their energies agreed within 0.13 meV per atom in nine of ten, but about one magnetic run in fifty ended in another state."}, "notes": ["A learned potential took the relaxation's first steps, and DFT finished it. No distortion of lower symmetry was looked for, except any that an order of spins or orbitals brings, so the crystal may be unstable against one.", "The hull is built from a list of measured and predicted phases of these elements, in the same method. Most of those were relaxed by a learned potential and then loosely by DFT, which in a few left the potential's cell as it was.", "In our tests the cohesive energies of 22 transition metals missed by 0.4 eV per atom on average, and a compound carries its elements' errors in proportion.", "The states at the Fermi level are averaged over about 0.1 eV.", "A label such as Ti1 counts that element's sites, in the structure's order.", "Our list of phases has no other structure of this formula, so none was compared."], "values": {"formation_energy_eV_per_atom": -0.949, "energy_above_hull_meV_per_atom": 34, "cohesive_energy_eV_per_atom": 6.74, "band_gap_eV": 0.0, "states_at_fermi_level_per_eV_per_atom": 0.36, "unenhanced_sommerfeld_coefficient_mJ_per_K2_per_mol_of_atoms": 0.84, "density_g_per_cm3": 4.68, "volume_Å3_per_atom": 10.52, "magnetic_order": "none", "dimensions_of_bonding": 3, "is_polar": false, "nearest_neighbours_Å": {"B–B": 1.8, "Ti–C": 2.07}, "neighbours": {"Ti1": "1 C at 2.07 Å, 6 B (4 at 2.32 and 2 at 2.33 Å) and 10 Ti at 2.89 to 3.17 Å", "Ti2": "5 C (1 at 2.10 and 4 at 2.20 Å), 1 B at 2.87 Å and 12 Ti at 3.00 to 3.17 Å [TiC₅B octahedron, uneven bonds]", "B": "2 B at 1.80 Å (115° apart) and 6 Ti (4 at 2.32 and 2 at 2.33 Å)", "C": "6 Ti (1 at 2.07, 1 at 2.10 and 4 at 2.20 Å)"}, "lowest_mixture_of_other_formulas": [{"formula": "Ti3C2", "space_group": "Fddd", "share_of_atoms": 0.625, "formation_energy_eV_per_atom": -0.903, "structure_is_from": "Alexandria"}, {"formula": "TiB2", "space_group": "P6/mmm", "share_of_atoms": 0.375, "formation_energy_eV_per_atom": -1.115, "structure_is_from": "the Materials Project"}], "energy_above_that_mixture_meV_per_atom": 34}, "structure": {"cell": {"a": 3.166, "b": 17.497, "c": 3.04}, "sites": [["Ti", "4c", 0, 0.0701, 0.25], ["Ti", "4c", 0, 0.3084, 0.25], ["B", "4c", 0, 0.4726, 0.25], ["C", "4c", 0, 0.1885, 0.25]], "relaxed_in": "r²SCAN", "before_relaxation": {"source": "a calculated one from the Alexandria database", "space_group": "Cmcm", "cell": {"a": 3.169, "b": 17.571, "c": 3.046}, "sites": [["Ti", "4c", 0, 0.0702, 0.25], ["Ti", "4c", 0, 0.3087, 0.25], ["B", "4c", 0, 0.473, 0.25], ["C", "4c", 0, 0.1889, 0.25]]}}, "notes_on_the_results": {"notes": ["Through its 1 C, Ti1 shares corners with 5 Ti (Ti–C–Ti 91 to 180°). Through its 5 C, Ti2 shares edges with 8 Ti, and corners with 9 Ti (Ti–C–Ti 91 to 180°). That count leaves out B.", "The formation energy is relative to ω-Ti (lower in r²SCAN than its usual form), α-rhombohedral B and graphite.", "The relaxed crystal is itself among the listed phases, one from Alexandria.", "No lower state came from starting with parallel or opposed spins."]}, "run_times": {"relaxation_and_ground_state": ["The learned potential PET-MAD, first guess at the structure, which DFT may not use (8 atoms): 10 s on 4 vCPUs (Intel Xeon).", "r²SCAN single point, 12 runs: from 7 s (8 atoms, 120 k-points, spin-polarised) to 29 s (16 atoms, 192 k-points, spin-polarised, light settings) on 4 vCPUs (Intel Xeon), summing to 3.1 min.", "r²SCAN single point (16 atoms, 240 k-points, spin-polarised, light settings): 16 s on 16 vCPUs (AMD EPYC).", "r²SCAN relaxation, 2 runs (8 atoms): 13 s (1,056 k-points, 4 steps) and 15 s (480 k-points, 6 steps) on 4 vCPUs.", "r²SCAN single point with band energies (8 atoms, 560 k-points, bands at 418 k-points): 21 s on 4 vCPUs (Intel Xeon).", "Together these used 20 vCPU-minutes."]}}